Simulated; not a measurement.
{"formula": "Ba2BiNbO6", "space_group": "R-3", "property": "refractive index and optical absorption", "method": {"name": "r²SCAN with spin–orbit coupling, by independent particles, with the shift that would give HSE06's gap without the coupling, and without excitons, local fields or phonons", "program": "dft", "known_error": "In our tests it missed 15 measured gaps of compounds of Tl, Pb or Bi by 0.4 eV on average, mostly too low, and eight refractive indices were 4% too high."}, "notes": ["Each transition is smeared by 0.1 eV, which limits how well an onset is placed.", "The onsets share the error of HSE06's gap. In our tests on 25 oxides of early transition metals to which it gave 2 to 4 eV, HSE06 missed the measured gap, mostly an edge of absorption, by 0.4 eV on average, and was usually too wide.", "The remaining notes are on the crystal's structure and ground state.", "With spin–orbit coupling a gap in r²SCAN is usually too narrow, so it needn't be nearer the real one than the gap without."], "structure": {"cell": {"a": 6.095, "c": 14.709}, "sites": [["Ba", "6c", 0, 0, 0.2512], ["Bi", "3a", 0, 0, 0], ["Nb", "3b", 0, 0, 0.5], ["O", "18f", 0.0297, 0.4612, 0.2446]], "relaxed_in": "r²SCAN", "starting_structure": "a calculated one from the Materials Project"}, "values": {"refractive_index_at_long_wavelengths": 2.3, "electronic_permittivity": 5.29, "refractive_index_at_589_nm": 2.43, "refractive_index_at_589_nm_by_polarisation": {"across c": 2.43, "along c": 2.42}, "birefringence_at_long_wavelengths": 0.02, "birefringence_at_589_nm": 0.012, "abbe_number": 11, "onset_of_direct_absorption_at_1_per_μm_eV": 2.83, "onset_above_band_gap_eV": 0.03, "onset_of_direct_absorption_at_10_per_μm_eV": 3.4, "direct_absorption_at_589_nm_per_μm": 0, "efficiency_of_an_ideal_solar_cell_0.5_μm_thick_by_direct_absorption_percent": 6.3}, "ground_state": {"method": "r²SCAN", "program": "dft", "energy_above_hull_meV_per_atom": 22, "magnetic_order": "none"}, "notes_on_the_results": {"notes": ["Every transition is moved up by 0.72 eV, which without the coupling would make the least direct gap 3.18 eV, as in HSE06. The coupling narrows r²SCAN's least direct gap by 0.35 eV, to 2.11 eV, which the shift makes 2.83 eV. It narrows r²SCAN's band gap by 0.35 eV, and the same change turns the 3.15 eV in HSE06 into 2.80 eV.", "The polarisations' onsets lie close together: their spread, from where one reaches 1 per μm to where all do, is 0.02 eV.", "Up to 10 eV, the mean ε₂, smoothed, has a peak of 8.3 at 6.1 eV.", "Sunlight (AM1.5G) offers 3.1 mA/cm² above the band gap of 2.80 eV, of which a film 500 nm thick on a mirror, with no reflection at its front, absorbs 2.8. With only the radiative loss of a perfect absorber with that gap, a film's efficiency would be 6.3%.", "Without the coupling, by the same functional and shift, absorption would reach 1 per μm at 3.20 eV, which is 0.05 eV above its band gap of 3.15 eV; the index at 589 nm would be 2.35; the Abbe number would be 17.0; a film's efficiency would be 2.7%.", "The remaining notes are on the crystal's structure and ground state.", "Without spin–orbit coupling, a wide gap in r²SCAN of an oxide of Bi is typically within about 10% of the measured edge of absorption."]}, "run_times": {"this_property": ["r²SCAN single point (10 atoms, 4×4×4 k-mesh): 8 s on 4 vCPUs (AMD EPYC).", "HSE06 single point with band energies (10 atoms, 4×4×4 k-mesh, bands at 2 k-points): 11 s on 16 vCPUs (AMD EPYC).", "r²SCAN+SOC single point with band energies (10 atoms, 4×4×4 k-mesh, with a search for the band edges over many further k-points): 7 s on 16 vCPUs (AMD EPYC).", "r²SCAN+SOC single point with independent-particle optics (10 atoms, 4×4×4 k-mesh, 16×16×16 k-mesh for the optics, 98 empty bands): 28 min on 16 vCPUs (AMD EPYC).", "r²SCAN single point with independent-particle optics (10 atoms, 4×4×4 k-mesh, 16×16×16 k-mesh for the optics, 49 empty bands): 95 s on 16 vCPUs (AMD EPYC).", "r²SCAN single point with independent-particle optics (10 atoms, 5×5×5 k-mesh, 49 empty bands): 4.5 min on 4 vCPUs (Intel Xeon Platinum 8375C).", "Together these used 8.2 vCPU-hours."]}}